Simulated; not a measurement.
{"formula": "Mg3TiIr4", "space_group": "P4/mmm", "property": "Mössbauer parameters", "of": {"nucleus": "193Ir"}, "method": {"name": "r²SCAN", "program": "dft", "known_error": "These runs use's own PAW data, which differ from the ground state's."}, "notes": ["Spin–orbit coupling is left out, which can move the gradients at and beside Ir. In our tests it moved some heavy elements' by next to nothing, and Bi's in Bi₂Se₃ by over half."], "structure": {"cell": {"a": 4.347, "c": 6.197}, "sites": [["Mg", "1a", 0, 0, 0], ["Mg", "1b", 0, 0, 0.5], ["Mg", "1c", 0.5, 0.5, 0], ["Ti", "1d", 0.5, 0.5, 0.5], ["Ir", "4i", 0, 0.5, 0.2548]], "relaxed_in": "r²SCAN", "starting_structure": "a calculated one from the Alexandria database"}, "values": {"sites": {"Ir": {"isomer_shift_mm_per_s": 0.22, "quadrupole_splitting_mm_per_s": -0.68, "Vzz_1e21_V_per_m2": -4.4, "asymmetry": 0.05, "Vzz_axis": "at right angles to c"}}}, "ground_state": {"method": "r²SCAN", "program": "dft", "energy_above_hull_meV_per_atom": 20, "magnetic_order": "none"}, "notes_on_the_results": {"notes": ["The parameters are for atoms at rest. Velocities are for the γ ray of 73 keV. The splitting has the sign of eQVzz, for the ground level's tabulated quadrupole moment Q of +751 mb (Stone, IAEA, INDC(NDS)-0833, 2021).", "At Ir, a coarser mesh of k-points changes the quadrupole splitting by 0.04 mm/s.", "By Löwdin's projections in the DFT code, Ir's d orbitals hold 8.40 electrons, and dxy + dx²−y² − (dxz + dyz)/2 − dz² is −0.10, with z along the axis of Vzz. These counts move charge from anions to cations, so they compare only between sites with like neighbours, and to about 0.03 electron. A positive imbalance makes Vzz more positive, but uneven p orbitals, which aren't counted, often outweigh it.", "The isomer shift is against Ir metal, from the density at the nucleus by a straight line that is fitted to the measured shifts of 7 sites. So few sites make the known error itself unsure, and five of them are complex ions, which we calculated in salts of our own choice."]}, "run_times": {"this_property": ["r²SCAN single point with electric field gradients (8 atoms, 3,388 k-points): 76 s on 4 vCPUs (Intel Xeon).", "r²SCAN single point with electric field gradients on a coarser k-mesh as a check (8 atoms, 1,694 k-points): 43 s on 4 vCPUs (Intel Xeon).", "r²SCAN single point (8 atoms, 720 k-points): 14 s on 4 vCPUs (AMD EPYC).", "Together these used 8.9 vCPU-minutes."]}}